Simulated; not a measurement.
{"formula": "TiRh6Zn5", "space_group": "Cmmm", "property": "orbital make-up of the electronic states", "method": {"name": "r²SCAN, with Löwdin's projections of the states", "program": "our DFT code", "known_error": "In our tests on 61 crystals, our DFT code and VASP agreed within 0.05 eV on a centre and 1 point on a share nine times in ten, but another choice of orbitals often changes a share by 10 to 60% of itself, and typically moves a centre by 0.1 eV, or by 0.3 for an early metal's d and 0.7 for a metal's p."}, "notes": ["Our DFT code projects the states on free atoms' orbitals, made orthogonal by Löwdin's method, and our own script averages over energy, so counts and shares are approximate.", "A shell's centre is the mean energy of the middle 80% of its filled states, over all its element's atoms, and its marks are the means around their 10% and 90% points. Its count includes its share of the bonds, so a formally empty shell has one too.", "In our tests against measurement (in arXiv:1505.05245 and arXiv:2007.11150), r²SCAN put the d states of Zn and Cd 1.6 to 3.2 eV too high.", "Energies are from the Fermi level, and states are counted down to −12 eV, or −17 for Ti 3d and Zn 3d. A shell may have gaps between its marks, so its centre is a mean and needn't be a level. Weight in a distant band can pull a mark far out, and the centre too.", "Densities of states are of both spins, and are converged to about 5%, except beside narrow peaks and in dips. Those at the Fermi level are averaged over about 0.1 eV, so beside a steep edge they take in its tail.", "The rest of the states lies in shells that aren't named, such as most elements' outer s, or in no orbital, as between the atoms. Most metals' empty p shells aren't projected on, so their neighbours' counts and shares take in part of that weight."], "values": {"filled_shells": {"Ti 3d": {"electrons_per_atom": 2.7, "centre_eV": -2.68, "lower_mark_eV": -4.9, "upper_mark_eV": -1.0}, "Rh 4d": {"electrons_per_atom": 8.6, "centre_eV": -2.25, "lower_mark_eV": -4.8, "upper_mark_eV": -0.7}, "Zn 3d": {"electrons_per_atom": 10.0, "centre_eV": -6.84, "lower_mark_eV": -7.2, "upper_mark_eV": -5.9}}, "states_at_the_fermi_level_per_eV_per_atom": 0.35, "mean_states_per_eV_per_atom_in_ranges_from_the_fermi_level": {"−1.5 to 0 eV": 1.09, "−0.3 to 0 eV": 0.43, "0 to 0.3 eV": 0.35, "0 to 1.5 eV": 0.29}, "shares_at_the_fermi_level_percent": {"Rh 4d": 67, "Ti 3d": 6, "Zn 3d": 2, "the rest": 25}, "states_at_the_fermi_level_per_eV_per_atom_of_its_element": {"Ti 3d": 0.27, "Rh 4d": 0.47, "Zn 3d": 0.015}}, "structure": {"cell": {"a": 4.242, "b": 12.676, "c": 6.004}, "sites": [["Ti", "2a", 0, 0, 0], ["Rh", "4l", 0, 0.5, 0.2501], ["Rh", "8n", 0, 0.1662, 0.2497], ["Zn", "2d", 0, 0, 0.5], ["Zn", "4i", 0, 0.333, 0], ["Zn", "4j", 0, 0.3336, 0.5]], "relaxed_in": "r²SCAN", "starting_structure": "a calculated one from the Alexandria database"}, "ground_state": {"method": "r²SCAN", "program": "our DFT code", "energy_above_hull_meV_per_atom": 0, "magnetic_order": "none"}, "notes_on_the_results": {"notes": ["Within 1.5 eV of the Fermi level the density of states, per eV and atom and averaged over about 0.1 eV, is highest (1.51) at −0.80 eV. Within 1.5 eV of the Fermi level it is lowest (0.13) at +0.80 eV."]}, "run_times": {"this_property": ["Our DFT code, r²SCAN single point with density of states (12 atoms, 486 k-points, 2,816-point k-mesh for the density of states): 43 s on 16 vCPUs (AMD EPYC)."]}}